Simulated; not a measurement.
{"formula": "LaScTe3", "space_group": "Pnma", "property": "band gap", "method": {"name": "HSE06, without phonons or spin–orbit coupling, but for the values that name the coupling", "program": "dft", "known_error": "In our tests on 27 semiconductors to which it gave under 1 eV, HSE06 missed the measured gap by 0.2 eV on average."}, "notes": ["The change that spin–orbit coupling makes to the gap is from HSE06 made self-consistent with it.", "The gap with the coupling is the one to compare with measurement.", "In our tests on 16 gaps under 4 eV, HSE06 with the coupling was 0.2 eV narrower than measured on average, and it can be 1 eV narrower in an ionic crystal."], "caution": "Some of these results are doubtful; see the notes after them.", "values": {"band_gap_eV": 0.19, "gap_type": "direct", "valence_top_at": "Γ", "conduction_bottom_at": "Γ", "least_direct_gap_eV": 0.19, "band_gap_with_spin_orbit_eV": 0.1, "gap_type_with_spin_orbit": "indirect, but nearly direct", "least_direct_gap_with_spin_orbit_eV": 0.12}, "structure": {"cell": {"a": 9.095, "b": 4.366, "c": 15.2}, "sites": [["La", "4c", 0.0909, 0.25, 0.1729], ["Sc", "4c", 0.3429, 0.25, 0.9503], ["Te", "4c", 0.1888, 0.25, 0.7866], ["Te", "4c", 0.3452, 0.25, 0.5126], ["Te", "4c", 0.4772, 0.25, 0.1184]], "relaxed_in": "r²SCAN+rVV10", "starting_structure": "a calculated one from the Alexandria database"}, "ground_state": {"method": "r²SCAN+rVV10", "program": "dft", "energy_above_hull_meV_per_atom": 28, "band_gap_eV": 0.06, "band_gap_with_spin_orbit_eV": 0.0, "magnetic_order": "none"}, "notes_on_the_results": {"notes": ["In so narrow a gap the coupling may have inverted the bands, which this calculation doesn't check.", "The remaining notes are on the crystal's structure and ground state.", "Another structure of this formula, one built by analogy with a form of LaScO₃, in space group Pnma too but with its atoms arranged differently, lies 26 meV per atom below the crystal.", "Spin–orbit coupling takes the ground state's density of states at the Fermi level from 0.00 to 0.03 per eV per atom."]}, "run_times": {"this_property": ["HSE06 single point with band energies, 6 runs (20 atoms): from 35 s (18 k-points, bands at 4 k-points) to 54 s (30 k-points, bands at 4 k-points) on 32 vCPUs (AMD EPYC), summing to 4.5 min.", "HSE06 single point with band energies, 3 runs (20 atoms, 8 k-points, bands at 4 k-points): 36 to 41 s each on 16 vCPUs (AMD EPYC), summing to 1.9 min.", "HSE06+SOC single point with band energies, 4 runs (20 atoms, 18 k-points): from 15 min (bands at 4 k-points) to 42 min (bands at 15 k-points) on 8 vCPUs (AMD EPYC), summing to 1.8 h.", "Together these used 17 vCPU-hours."]}}